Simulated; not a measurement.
{"formula": "Co4PdAl5", "space_group": "P4/mmm", "property": "electric field gradients and quadrupole couplings", "method": {"name": "r²SCAN", "program": "our DFT code", "known_error": "In our tests on 74 crystals, none a known magnet or with a U, 83 quadrupole couplings lay typically 10% from the measured ones, but small ones can be far off, and in four salts with nearly degenerate d orbitals Fe's Mössbauer splittings were mostly 1.6 to 3 times too large."}, "notes": ["The gradients are for atoms at rest. Vzz is the tensor's principal value of largest size. A coupling is the size of eQVzz/h, for the isotope's tabulated quadrupole moment Q (Stone, IAEA, INDC(NDS)-0833, 2021). A site's number counts its element's sites in the structure's order.", "The gradient at Pd is what is left of large parts that cancel. In our repeats of gradients over 0.3 × 10²¹ V/m² that passed our other checks, our DFT code's and VASP's sizes differed by over a quarter at 3 of 36 sites of Pd and 12 of 55 of Pt.", "The gradients are those of the magnetic state, whose order, uneven filling of the orbitals or slight distortion can give a site a gradient or an asymmetry that the structure's symmetry forbids. Where it makes a site's atoms differ, the largest is given. An NQR line leaves out the hyperfine field of that order, which would split it.", "The remaining notes are on the crystal's structure and ground state.", "r²SCAN puts the magnetic metals Cr, Fe and Co too low in energy beside many of their compounds, so one that has been made can seem unstable, most of all where that element is among its competing phases.", "r²SCAN can give a metal moments that are too large, or that the real one lacks, and can choose the wrong order."], "caution": "Some of these results are doubtful; see the notes after them.", "structure": {"cell": {"a": 2.867, "c": 14.591}, "sites": [["Co", "2g", 0, 0, 0.2083], ["Co", "2g", 0, 0, 0.4033], ["Pd", "1a", 0, 0, 0], ["Al", "1d", 0.5, 0.5, 0.5], ["Al", "2h", 0.5, 0.5, 0.1151], ["Al", "2h", 0.5, 0.5, 0.3073]], "relaxed_in": "r²SCAN", "starting_structure": "a calculated one from the Alexandria database"}, "values": {"sites": {"Co1": {"Vzz_1e21_V_per_m2": -1.2, "asymmetry": 0.69, "isotope": "59Co", "quadrupole_coupling_size_MHz": 12.2, "highest_NQR_line_MHz": 2.48}, "Co2": {"Vzz_1e21_V_per_m2": 0.76, "asymmetry": 0.07, "isotope": "59Co", "quadrupole_coupling_size_MHz": 7.76, "highest_NQR_line_MHz": 1.66}, "Pd": {"Vzz_1e21_V_per_m2": 1.99, "asymmetry": 0.43, "isotope": "105Pd", "quadrupole_coupling_size_MHz": 31.7, "highest_NQR_line_MHz": 9.2}, "Al1": {"Vzz_1e21_V_per_m2": 0.17, "asymmetry": 0.07, "Vzz_axis": "at right angles to c", "isotope": "27Al", "quadrupole_coupling_size_MHz": 0.587, "highest_NQR_line_MHz": 0.176}, "Al2": {"Vzz_1e21_V_per_m2": -0.21, "asymmetry": 0.94, "Vzz_axis": "at right angles to c", "isotope": "27Al", "quadrupole_coupling_size_MHz": 0.753, "highest_NQR_line_MHz": 0.201}, "Al3": {"Vzz_1e21_V_per_m2": 0.15, "asymmetry": 0.18, "Vzz_axis": "at right angles to c", "isotope": "27Al", "quadrupole_coupling_size_MHz": 0.533, "highest_NQR_line_MHz": 0.159}}}, "ground_state": {"method": "r²SCAN", "program": "our DFT code", "energy_above_hull_meV_per_atom": 19, "magnetic_order": "antiferromagnetic"}, "notes_on_the_results": {"notes": ["At Al1, a coarser mesh of k-points changes the gradient by 8%.", "By Löwdin's projections, Al1's p orbital along the axis of Vzz holds 0.79 electrons, and the two across it 0.81 each on average; Al2's p orbital along the axis of Vzz holds 0.80 electrons, and the two across it 0.79 each on average; Al3's p orbital along the axis of Vzz holds 0.79 electrons, and the two across it 0.81 each on average. These counts move charge from anions to cations, so they compare only between sites with like neighbours, and to about 0.03 electron. In our tests an imbalance of under 0.2 electron followed the gradient poorly.", "At Co1, Co2 and Pd, a coarser mesh of k-points may change the gradient by up to a quarter, or by 0.04 × 10²¹ V/m² where it is small.", "Where the asymmetry is near 1, Vzz's sign and axis say little.", "The remaining notes are on the crystal's structure and ground state.", "In its magnetic order, a distortion strains the crystal by up to 1.2%, which is averaged out in the structure that is given."]}, "run_times": {"this_property": ["Our DFT code, r²SCAN single point with electric field gradients, 2 runs (20 atoms, spin-polarised): 74 s (420 k-points) and 1.9 min (768 k-points) on 16 vCPUs (AMD EPYC).", "Our DFT code, r²SCAN single point (20 atoms, 392 k-points, spin-polarised): 92 s on 16 vCPUs (AMD EPYC).", "Together these used 74 vCPU-minutes."]}}